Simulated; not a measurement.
{"series": "CH3C(C)C* → CH3CC* + C*, on the clean faces of conductors", "what_changes": "the face", "about": "These values are gathered from the members' own records, and the series may have further members that aren't given here. A pair of members is compared in the methods that have both. The methods disagree on it if two put it in opposite orders, each by more than any stated margin, and it's otherwise too close to tell if one is within that margin. Signs are counted likewise. A percentage is null where the mean size is within the margin. Agreement between methods doesn't show that they're right.", "quantities": [{"quantity": "the reaction's energy, in eV", "methods_and_checks": ["Plane-wave PAW DFT. rev-vdW-DF2 made the structures and vibrations, from starts that learned potentials proposed, and r²SCAN+rVV10, optB88-vdW and RPBE are single points on those structures. optB88-vdW is close kin to rev-vdW-DF2, so their agreement shows little, and RPBE has no dispersion, so it binds large fragments too weakly. A star marks what is adsorbed. Each fragment is alone in its cell on a clean face, where a film that grows is crowded and rough. Energies are electronic, with no zero-point energy unless they say so. Against 9 binding energies of H, O and small molecules on Ru, Rh and Ir, derived from measurements, the mean absolute error was 0.33 eV (29% of the mean size) in rev-vdW-DF2, 0.49 (43%) in r²SCAN+rVV10, 0.33 (29%) in optB88-vdW and 0.29 (25%) in RPBE. In rev-vdW-DF2, all of them were too strong. RPBE's error is mostly that of NH₃ and two alkanes, which it binds too weakly or not at all. In rev-vdW-DF2, 7 differences between them of over 0.2 eV (0.61 on average) were 25% off, and 100% had the right sign. So rev-vdW-DF2 missed our pass mark (0.2 eV and 25%, with differences under 50% off and 85% right in sign). Trends between faces are barely tested. No measured case had a halogen, a precursor or a large ligand, or was on Mo or a compound."], "members": [{"member": "Ir(111)", "rev-vdW-DF2": 0.09, "r²SCAN+rVV10": -0.06, "optB88-vdW": 0.1, "RPBE": 0.11}, {"member": "Rh(111)", "rev-vdW-DF2": 0.06, "r²SCAN+rVV10": -0.09, "optB88-vdW": 0.11, "RPBE": 0.15}, {"member": "Ru(0001)", "rev-vdW-DF2": -0.26, "r²SCAN+rVV10": -0.4, "optB88-vdW": -0.23, "RPBE": -0.21}], "agreement": {"margin": 0.05, "all methods but RPBE": {"on_each_member's_sign": {"agree": 1, "disagree": 2}, "on_each_pair's_order": {"agree": 2, "disagree": 0, "too_close_to_tell": 1}}, "all methods": {"on_each_member's_sign": {"agree": 1, "disagree": 2}, "on_each_pair's_order": {"agree": 2, "disagree": 0, "too_close_to_tell": 1}}, "r²SCAN+rVV10 against rev-vdW-DF2": {"on_each_member's_sign": {"agree": 1, "disagree": 2}, "on_each_pair's_order": {"agree": 2, "disagree": 0, "too_close_to_tell": 1}, "mean_difference": -0.147, "mean_absolute_difference_as_percent_of_the_mean_size": 107.3, "mean_absolute_difference_in_changes_between_members_as_percent_of_their_mean_size": 2.9}, "optB88-vdW against rev-vdW-DF2": {"on_each_member's_sign": {"agree": 3, "disagree": 0}, "on_each_pair's_order": {"agree": 2, "disagree": 0, "too_close_to_tell": 1}, "mean_difference": 0.03, "mean_absolute_difference_as_percent_of_the_mean_size": 22.0, "mean_absolute_difference_in_changes_between_members_as_percent_of_their_mean_size": 11.4}, "RPBE against rev-vdW-DF2": {"on_each_member's_sign": {"agree": 3, "disagree": 0}, "on_each_pair's_order": {"agree": 2, "disagree": 0, "too_close_to_tell": 1}, "mean_difference": 0.0533, "mean_absolute_difference_as_percent_of_the_mean_size": 39.0, "mean_absolute_difference_in_changes_between_members_as_percent_of_their_mean_size": 20.0}}}, {"quantity": "the barrier, as the rise from the reactants to the highest of them, the top and the products, in eV", "methods_and_checks": ["Plane-wave PAW DFT. rev-vdW-DF2 made the structures and vibrations, from starts that learned potentials proposed, and r²SCAN+rVV10, optB88-vdW and RPBE are single points on those structures. optB88-vdW is close kin to rev-vdW-DF2, so their agreement shows little, and RPBE has no dispersion, so it binds large fragments too weakly. A star marks what is adsorbed. Each fragment is alone in its cell on a clean face, where a film that grows is crowded and rough. Energies are electronic, with no zero-point energy unless they say so. Against 15 barriers of small molecules on Ru, Rh, Ir and NiAl, derived from measurements (three are those of functionals that match molecular beams, one of them RPBE), the mean absolute error was 0.41 eV (46% of the mean size) in rev-vdW-DF2, 0.50 (55%) in r²SCAN+rVV10, 0.35 (39%) in optB88-vdW and 0.16 (18%) in RPBE. On average rev-vdW-DF2 put the 7 from the gas 0.56 eV (77%) too low, the 5 splittings on the surface 0.29 eV (31%) too low and the 3 recombinations 0.28 eV (22%) too high. In rev-vdW-DF2, 29 differences between them of over 0.2 eV (0.87 on average) were 58% off, and 86% had the right sign. So rev-vdW-DF2 missed our pass mark (0.2 eV and 25%, with differences under 50% off and 85% right in sign). RPBE met it. Trends between faces are barely tested. No measured case had a halogen, a precursor or a large ligand, or was on Mo or a silicide."], "members": [{"member": "Ir(111)", "rev-vdW-DF2": 1.1, "r²SCAN+rVV10": 1.11, "optB88-vdW": 1.1, "RPBE": 1.12}, {"member": "Rh(111)", "rev-vdW-DF2": 1.07, "r²SCAN+rVV10": 1.06, "optB88-vdW": 1.07, "RPBE": 1.09}, {"member": "Ru(0001)", "rev-vdW-DF2": 0.82, "r²SCAN+rVV10": 0.82, "optB88-vdW": 0.82, "RPBE": 0.84}], "agreement": {"margin": 0.05, "all methods but RPBE": {"on_each_member's_sign": {"agree": 3, "disagree": 0}, "on_each_pair's_order": {"agree": 2, "disagree": 0, "too_close_to_tell": 1}}, "all methods": {"on_each_member's_sign": {"agree": 3, "disagree": 0}, "on_each_pair's_order": {"agree": 2, "disagree": 0, "too_close_to_tell": 1}}, "r²SCAN+rVV10 against rev-vdW-DF2": {"on_each_member's_sign": {"agree": 3, "disagree": 0}, "on_each_pair's_order": {"agree": 2, "disagree": 0, "too_close_to_tell": 1}, "mean_difference": 0.0, "mean_absolute_difference_as_percent_of_the_mean_size": 0.7, "mean_absolute_difference_in_changes_between_members_as_percent_of_their_mean_size": 7.1}, "optB88-vdW against rev-vdW-DF2": {"on_each_member's_sign": {"agree": 3, "disagree": 0}, "on_each_pair's_order": {"agree": 2, "disagree": 0, "too_close_to_tell": 1}, "mean_difference": 0.0, "mean_absolute_difference_as_percent_of_the_mean_size": 0.0, "mean_absolute_difference_in_changes_between_members_as_percent_of_their_mean_size": 0.0}, "RPBE against rev-vdW-DF2": {"on_each_member's_sign": {"agree": 3, "disagree": 0}, "on_each_pair's_order": {"agree": 2, "disagree": 0, "too_close_to_tell": 1}, "mean_difference": 0.02, "mean_absolute_difference_as_percent_of_the_mean_size": 2.0, "mean_absolute_difference_in_changes_between_members_as_percent_of_their_mean_size": 0.0}}}]}